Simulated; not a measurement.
{"formula": "C22H14O3", "space_group": "Cc", "property": "relaxed structure and formation energy", "method": {"name": "r²SCAN+rVV10", "program": "dft", "known_error": "On molecular and organic crystals with hydrogen in our tests, none with a Hubbard U, it put 14 formation energies 0.1 eV per atom below their measured enthalpies, and made volumes 5% too small, on average. Its competing phases and elements may have used any of our builds. Put on one zero, their energies agreed within 0.13 meV per atom in nine of ten, but about one magnetic run in fifty ended in another state."}, "notes": ["The hull is built from a list of measured and predicted phases of these elements, in the same method. Most of those were relaxed by a learned potential and then loosely by DFT, which in a few left the potential's cell as it was.", "The formation energy leaves out zero-point energy, which matters with so much hydrogen.", "The cohesive energy is relative to free atoms, and not to free molecules.", "An organic compound can lie far above the hull and still keep, since its bonds change only over high barriers.", "The groups are judged by their atoms' distances, and leave out bonds to metals.", "A label such as C1 counts that element's sites, in the structure's order.", "The formation energy is relative to graphite, H₂ molecules and O₂ molecules.", "Our list of phases has no other structure of this formula, so none was compared.", "In a crystal of molecules, the gap in r²SCAN+rVV10 was typically 35 to 45% narrower than by G₀W₀ in our tests."], "values": {"formation_energy_eV_per_atom": -0.041, "energy_above_hull_meV_per_atom": 271, "cohesive_energy_eV_per_atom": 5.45, "band_gap_eV": 2.48, "gap_is_direct": false, "least_direct_gap_eV": 2.74, "density_g_per_cm3": 1.45, "volume_Å3_per_atom": 9.56, "magnetic_order": "none", "covalent_groups_of_non_metals_per_formula_unit": {"C22H14O3": 1}, "dimensions_of_bonding": 0, "is_polar": true, "nearest_neighbours_Å": {"C–H": 1.07, "C–C": 1.2, "C–O": 1.24}, "neighbours": {"C1, C9, C17 and C18": "1 O at 1.24 to 1.36 Å and 2 C at 1.36 to 1.47 Å", "C2, C3, C7, C8, C10, C11, C14, C15, C19, C21 and C22": "1 H at 1.08 to 1.09 Å and 2 C at 1.36 to 1.43 Å (C–C–C 119 to 123°)", "C4": "2 H at 1.10 Å (108° apart), 1 O at 1.43 Å and 1 C at 1.45 Å (O–C–C 109°)", "C5": "2 C at 1.20 and 1.45 Å (178° apart)", "C6": "1 H at 1.07 Å and 1 C at 1.20 Å", "C12, C13, C16 and C20": "3 C at 1.39 to 1.47 Å", "H1, H2, H3, H4, H5, H6, H7, H8, H9, H10, H11, H12, H13 and H14": "1 C at 1.07 to 1.10 Å", "O1 and O3": "2 C at 1.35 to 1.43 Å (116 to 121° apart)", "O2": "1 C at 1.24 Å"}, "lowest_mixture_of_other_formulas": [{"formula": "C", "share_of_atoms": 0.513}, {"formula": "CH4", "space_group": "I-43m", "share_of_atoms": 0.256, "formation_energy_eV_per_atom": -0.258, "structure_is_from": "the Materials Project"}, {"formula": "H2O", "space_group": "R-3", "share_of_atoms": 0.231, "formation_energy_eV_per_atom": -1.067, "structure_is_from": "the Materials Project"}], "energy_above_that_mixture_meV_per_atom": 271}, "structure": {"cell": {"a": 15.181, "b": 4.634, "c": 21.509, "beta": 99.64}, "sites": [["C", "4a", 0, 0.0276, 0], ["C", "4a", 0.0118, 0.2711, 0.5922], ["C", "4a", 0.0484, 0.0638, 0.5575], ["C", "4a", 0.1198, 0.3194, 0.9799], ["C", "4a", 0.141, 0.5186, 0.9328], ["C", "4a", 0.1612, 0.3161, 0.3944], ["C", "4a", 0.231, 0.0986, 0.7744], ["C", "4a", 0.2432, 0.1052, 0.23], ["C", "4a", 0.2778, 0.447, 0.6337], ["C", "4a", 0.2974, 0.1521, 0.8269], ["C", "4a", 0.3088, 0.2328, 0.5943], ["C", "4a", 0.3241, 0.2622, 0.2356], ["C", "4a", 0.3413, 0.4738, 0.1903], ["C", "4a", 0.3763, -0.0012, 0.3341], ["C", "4a", 0.3802, 0.2048, 0.0126], ["C", "4a", 0.3917, 0.2051, 0.2888], ["C", "4a", 0.3906, 0.1075, 0.608], ["C", "4a", 0.4234, 0.3859, 0.7007], ["C", "4a", 0.4154, 0.4119, 0.978], ["C", "4a", 0.4276, 0.1094, 0.0708], ["C", "4a", 0.4744, 0.3546, 0.296], ["C", "4a", 0.4902, 0.4443, 0.7529], ["H", "4a", 0.0243, 0.1923, 0.837], ["H", "4a", 0.0522, 0.1759, 0.2576], ["H", "4a", 0.0505, 0.3429, 0.6363], ["H", "4a", 0.1132, 0.0262, 0.0763], ["H", "4a", 0.1305, 0.421, 0.0266], ["H", "4a", 0.1634, 0.1294, 0.9821], ["H", "4a", 0.1807, 0.1733, 0.3602], ["H", "4a", 0.1693, 0.2221, 0.7684], ["H", "4a", 0.1919, 0.1458, 0.1897], ["H", "4a", 0.2639, 0.1744, 0.5517], ["H", "4a", 0.2855, 0.3128, 0.8611], ["H", "4a", 0.3153, 0.1147, 0.9939], ["H", "4a", 0.3792, 0.4897, 0.9335], ["H", "4a", 0.4286, -0.0394, 0.3742], ["O", "4a", 0.0289, 0.2269, 0.962], ["O", "4a", 0.2021, 0.4451, 0.1195], ["O", "4a", 0.4468, 0.1808, 0.6614]], "relaxed_in": "r²SCAN+rVV10", "before_relaxation": {"source": "a measured one from the Crystallography Open Database", "space_group": "Cc", "cell": {"a": 15.16, "b": 4.887, "c": 21.788, "beta": 98.02}, "sites": [["C", "4a", 0, 0.0004, 0], ["C", "4a", 0.0066, 0.2631, 0.593], ["C", "4a", 0.0436, 0.065, 0.5589], ["C", "4a", 0.1138, 0.3027, 0.9803], ["C", "4a", 0.1367, 0.4804, 0.9321], ["C", "4a", 0.157, 0.3778, 0.3943], ["C", "4a", 0.2328, 0.0512, 0.7733], ["C", "4a", 0.2455, 0.1404, 0.2287], ["C", "4a", 0.2796, 0.4407, 0.6319], ["C", "4a", 0.2958, 0.0878, 0.8247], ["C", "4a", 0.3116, 0.2374, 0.5931], ["C", "4a", 0.3241, 0.2991, 0.2349], ["C", "4a", 0.3413, 0.4984, 0.1891], ["C", "4a", 0.3715, 0.0628, 0.3329], ["C", "4a", 0.3845, 0.1775, 0.0119], ["C", "4a", 0.3874, 0.2569, 0.2881], ["C", "4a", 0.3886, 0.1078, 0.6078], ["C", "4a", 0.4193, 0.3606, 0.7004], ["C", "4a", 0.4204, 0.3739, 0.978], ["C", "4a", 0.4274, 0.1052, 0.0709], ["C", "4a", 0.4675, 0.4125, 0.2957], ["C", "4a", 0.4836, 0.398, 0.7529], ["H", "4a", 0.0132, 0.121, 0.8329], ["H", "4a", 0.0352, 0.195, 0.2619], ["H", "4a", 0.0402, 0.303, 0.6329], ["H", "4a", 0.0932, 0.017, 0.0749], ["H", "4a", 0.1172, 0.426, 0.0169], ["H", "4a", 0.1592, 0.162, 0.9879], ["H", "4a", 0.1742, 0.285, 0.3609], ["H", "4a", 0.1852, 0.168, 0.7669], ["H", "4a", 0.2022, 0.173, 0.1929], ["H", "4a", 0.2762, 0.215, 0.5579], ["H", "4a", 0.2872, 0.247, 0.8539], ["H", "4a", 0.3312, 0.071, 0.9909], ["H", "4a", 0.3872, 0.413, 0.9349], ["H", "4a", 0.4162, 0.034, 0.3669], ["O", "4a", 0.0297, 0.1849, 0.9614], ["O", "4a", 0.2078, 0.4468, 0.1167], ["O", "4a", 0.444, 0.1623, 0.661]]}}, "measured": ["Measured at 298 K: a = 15.160 Å, b = 4.887 Å, c = 21.788 Å and β = 98.02° (Marsh, Acta Crystallographica B, 2009; COD 2104544). The relaxed volume is 6.7% smaller. In the measured cell, the relaxed fractional coordinates put the farthest atom 0.55 Å from its measured place. One C atom's nearest C in the measured crystal lies at 1.15 Å, and in the relaxed one those two lie 1.20 Å apart. Either the calculation or the measurement may be at fault, since published coordinates are often much less sure than the cell."], "notes_on_the_results": {"notes": ["DFT reaches this structure both by itself and after a learned potential has taken the relaxation's first steps. No distortion of lower symmetry was looked for, except any that an order of spins or orbitals brings, so the crystal may be unstable against one.", "Its volume ends 7% smaller than in the measured structure from which it began. The calculation leaves out thermal and zero-point expansion.", "The strongest bonds, judged by their lengths, form separate C₂₂H₁₄O₃ groups, and the shortest contact between those is H–H at 2.09 Å. Between atoms other than H it is C–O at 3.11 Å.", "No moments survive from a start with parallel spins.", "The band gap is indirect, from the zone-boundary point k = (0.5, 0.5, −0.5) to Γ. The least direct gap lies at the zone-boundary point k = (0.5, 0.5, −0.5). Here k is in the reciprocal axes of the conventional cell."]}, "run_times": {"relaxation_and_ground_state": ["The learned potential PET-MAD, first guess at the structure, which DFT may not use (78 atoms): 58 s on 4 vCPUs (AMD EPYC).", "r²SCAN+rVV10 single point, 2 runs (78 atoms, 15 k-points, spin-polarised): 13 to 41 s each on 16 vCPUs.", "r²SCAN+rVV10 relaxation, 5 runs (78 atoms): from 22 s (60 k-points, 2 steps) to 2.4 min (15 k-points, 18 steps) on 16 vCPUs, summing to 6.2 min.", "r²SCAN+rVV10 single point with band energies, 2 runs (78 atoms, 15 k-points): 14 s (bands at 19 k-points) and 64 s (bands at 44 k-points) on 16 vCPUs.", "Together these used 2.3 vCPU-hours."]}}